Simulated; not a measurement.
{"material": "amorphous Si₆₄Zn₂₃Zr₁₃ oxide", "nominal_atomic_percent": {"O": 63.9, "Si": 23.1, "Zn": 8.3, "Zr": 4.69}, "how_its_cells_were_made": "The learned potential PET-MAD-S 1.6 cooled 6 melts of about 100 atoms (starting temperature 3900 to 4400 K) at 85 to 96 K/ps, with its pressure corrected to DFT's, to 45% of their starting temperature, and then to 300 K in a few ps. VASP, in r²SCAN+rVV10 without spin, then relaxed each glass's atoms and volume at 0 K. Springs kept the hot anions from pairing. So fast a quench leaves more disorder than a real glass has, and the composition may really crystallise or unmix.", "cell": "Number 4 of 6. One cell's values scatter about the glass's.", "atoms_in_the_cell": {"O": 64, "Si": 23, "Zn": 8, "Zr": 5}, "structure": {"method": "A learned potential's quench, last relaxed in r²SCAN+rVV10 by our DFT code.", "cubic_cell_side_angstrom": 11.252, "positions_angstrom": {"O": [[4.19, 0.03, 3.74], [9.73, 4.97, 9.32], [1.71, 9.81, 4.01], [0.18, 3.75, 10.91], [3.24, 7.28, 2.66], [3.67, 0.76, 0.1], [4.45, 7.11, 0.2], [11.22, 7.48, 7.83], [0.99, 5.87, 9.47], [7.31, 10.74, 1.86], [1.84, 10.82, 1.51], [6.3, 8.12, 10.01], [7.38, 5.09, 7.59], [5.16, 9.81, 6.12], [3.96, 1.3, 6.09], [7.76, 3.34, 10.54], [4.16, 3.29, 10.9], [10.47, 10.54, 11.2], [4.3, 5.11, 1.8], [2.15, 10.59, 7.26], [1.97, 3.27, 4.8], [10.47, 10.61, 8.47], [2.03, 6.23, 0.67], [1.72, 0.99, 3.94], [4.23, 2.01, 8.65], [6.5, 8.15, 1.37], [8.57, 0.65, 9.98], [6.99, 9.48, 7.96], [5.93, 3.0, 7.0], [9.32, 4.14, 1.96], [6.55, 9.17, 3.76], [0.61, 7.89, 2.14], [10.95, 2.61, 3.42], [4.45, 4.19, 4.31], [4.36, 9.92, 8.58], [0.64, 8.12, 10.6], [6.87, 7.26, 6.18], [2.17, 10.43, 10.0], [0.35, 4.93, 6.93], [6.02, 0.52, 7.6], [2.31, 8.24, 8.61], [2.01, 3.05, 9.21], [6.93, 5.91, 11.23], [10.92, 2.17, 8.81], [6.56, 4.14, 2.74], [8.9, 8.89, 2.29], [10.89, 11.01, 3.02], [8.68, 9.3, 10.0], [3.75, 4.69, 8.52], [9.33, 1.53, 1.41], [8.39, 2.27, 3.6], [7.43, 4.03, 5.21], [10.69, 6.15, 0.35], [5.9, 1.7, 1.09], [3.63, 2.41, 2.15], [9.42, 6.32, 6.29], [3.47, 8.38, 5.03], [8.24, 7.24, 8.48], [0.6, 6.98, 5.28], [0.11, 1.77, 6.01], [5.9, 1.97, 4.12], [8.66, 2.86, 7.31], [5.66, 6.43, 3.7], [1.1, 1.34, 11.01]], "Si": [[0.95, 7.51, 9.13], [7.06, 3.08, 3.93], [5.0, 1.72, 7.27], [0.76, 2.24, 4.58], [7.37, 3.66, 6.77], [2.18, 0.17, 0.03], [8.0, 6.54, 7.03], [3.65, 3.33, 9.36], [11.03, 6.45, 6.57], [2.74, 9.82, 8.61], [5.18, 5.01, 3.16], [9.57, 2.7, 2.54], [5.63, 10.22, 7.62], [3.49, 6.43, 1.31], [7.31, 9.14, 2.33], [1.22, 10.98, 2.99], [4.36, 2.09, 0.75], [0.66, 7.17, 0.71], [7.57, 8.56, 9.14], [0.71, 2.53, 10.01], [9.61, 10.65, 9.81], [6.06, 7.27, 0.1], [10.93, 5.17, 10.33]], "Zn": [[7.76, 4.48, 1.01], [5.88, 0.49, 2.77], [7.83, 5.13, 9.65], [7.59, 1.59, 0.19], [8.93, 2.44, 9.25], [0.34, 0.4, 7.43], [10.57, 3.27, 7.1], [1.98, 4.83, 7.93]], "Zr": [[9.54, 10.71, 1.64], [5.54, 7.97, 4.9], [1.75, 7.79, 3.84], [3.37, 10.48, 5.3], [3.72, 2.33, 4.14]]}}, "density": {"method": "The volume that VASP's r²SCAN+rVV10 gave after the learned potential's quench.", "known_error": "It was 4% from the measured density (root mean square) in 45 oxide glasses and dense films.", "g_per_cm3": 3.09}, "thermal_conductivity": {"method": "Calculated by the harmonic theory of Allen and Feldman, in r²SCAN+rVV10 without spin, by our plane-wave PAW DFT code. That relaxed the cell's atoms again at its volume, to 0.003 eV/Å, and found its force constants by perturbation theory, at 500 eV and Γ. They were interpolated to 4×4×4 wavevectors, with the long-ranged forces of the Born charges. A mode's diffusivity sums its couplings to the others by the heat flux, and we gave that sum's delta function a Gaussian's standard deviation of 1.4 meV, which is four spacings of the lower half of the modes. The modes have Bose–Einstein statistics, and the structure is frozen at every temperature. Anharmonicity, the long free paths of sound waves, any electrons' heat and a film's interfaces are left out.", "known_error": "It usually reads low, and it failed its check on films. For about 55 bulk oxide glasses at room temperature, it gave a median 0.8 of the measured value, and 0.65 to 1.1 for eight in ten. About a quarter of those were measured as diffusivities, which we multiplied by our own heat capacities. For 19 oxide and nitride films the median was 0.8 too, but that range was 0.5 to 1.6, and it predicted the changes between one laboratory's films no better than assuming none. In–Zn and In–Ga–Zn oxides read 0.45 to 0.75, and no oxide of Hf or Zr could be checked. Other temperatures are nearly unchecked, and the cold values can be much lower still, as Si₃N₄'s was at 100 K.", "at_300_k_w_per_m_k": 0.689, "along_x_y_and_z_at_300_k_w_per_m_k": [0.696, 0.674, 0.697], "by_temperature_w_per_m_k": {"100 K": 0.373, "150 K": 0.498, "200 K": 0.583, "250 K": 0.643, "300 K": 0.689, "400 K": 0.752, "500 K": 0.792, "600 K": 0.819}}, "dielectric_response": {"method": "Perturbation theory in r²SCAN+rVV10 by our DFT code, on a shifted 2×2×2 mesh, with the ions' part from the harmonic modes at Γ. One soft mode can dominate that part in a cell.", "known_error": "These weren't themselves checked against measurements. In 356 oxide cells both constants were a median 2% above those of a method in VASP, whose static constant erred by about 25% against measured oxides. That one was 1.6 to 1.8 times too high for five of nine films with much La or Zr, and only 0.4 to 0.6 of the four highest measured constants, those of Nb₂O₅, SrTa₂O₆, LaLuO₃ and a bismuth borate.", "electronic_dielectric_constant": 2.63, "static_dielectric_constant": 6.15, "mean_born_charges_e": {"O": -1.78, "Si": 3.3, "Zn": 2.02, "Zr": 4.37}}, "run_times": ["r²SCAN+rVV10 relaxation, perturbation theory with a field and Allen–Feldman sums in our DFT code (100 atoms): 514 s on 16 vCPUs (AMD EPYC)."]}